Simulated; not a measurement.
{"formula": "Li2CdSiS4", "space_group": "I-4", "property": "band gap", "method": {"name": "HSE06, without phonons or spin–orbit coupling, but for the values that name the coupling", "program": "dft", "known_error": "In our tests on crystals other than halides to which it gave 4 to 6 eV, HSE06 missed 14 measured band gaps by 0.4 eV on average, nearly always too narrow, and 28 edges of absorption by as much, either way."}, "notes": ["Coordinates of k are in the reciprocal axes of the conventional cell."], "caution": "The crystal's structure or ground state is in some doubt; see the notes after the results.", "structure": {"cell": {"a": 5.622, "c": 10.554}, "sites": [["Li", "2a", 0, 0, 0], ["Li", "2c", 0, 0.5, 0.25], ["Cd", "2b", 0, 0, 0.5], ["Si", "2d", 0, 0.5, 0.75], ["S", "8g", 0.2122, 0.2675, 0.863]], "relaxed_in": "r²SCAN", "starting_structure": "a calculated one, made by putting other elements into a structure from the Materials Project or the Crystallography Open Database and relaxing it with the learned potential PET-OMat"}, "values": {"band_gap_eV": 4.35, "gap_type": "indirect", "valence_top_at": "zone-boundary point k = (0.5, 0.5, 0)", "conduction_bottom_at": "Γ", "least_direct_gap_eV": 4.49, "least_direct_gap_at": "Γ", "band_gap_with_spin_orbit_eV": 4.35}, "measured": ["Measured on Li2CdSiS4 (orthorhombic, Pmn21): band gap 3.76 eV.", "Measured on Li2CdSiS4 (Pmn21): band gap 3.76 eV."], "ground_state": {"method": "r²SCAN", "program": "dft", "energy_above_hull_meV_per_atom": 11, "band_gap_eV": 3.74, "magnetic_order": "none"}, "notes_on_the_results": {"notes": ["Spin–orbit coupling doesn't change the gap in r²SCAN on this structure, and so is taken not to change HSE06's.", "The remaining notes are on the crystal's structure and ground state.", "The crystal lies 11 meV per atom above another structure of this formula, one from Alexandria in space group Pmn2_1."]}, "run_times": {"this_property": ["HSE06 single point with band energies (8 atoms, 32 k-points, bands at 3 k-points): 12 s on 16 vCPUs (Intel Xeon).", "r²SCAN+SOC single point with band energies (8 atoms, 4×4×4 k-mesh, with a search for the band edges over many further k-points): 12 s on 16 vCPUs (Intel Xeon).", "Together these used 6.4 vCPU-minutes.", "Of these, the runs added for a study of the band edges with spin–orbit coupling (methods run: r²SCAN+SOC) used 3.2 vCPU-minutes.", "A calculation may also rest on runs that weren't added for it."]}}